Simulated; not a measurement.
{"series": "Hf0.5Zr0.5O2 with 2n Sc on cation sites and n anion vacancies, in a cell of 32 formula units, as a (001) film at +2% strain", "what_changes": "the number n", "about": "These values are gathered from the members' own records, and the series may have further members that aren't given here. A pair of members is compared in the methods that have both. The methods disagree on it if two put it in opposite orders, each by more than any stated margin, and it's otherwise too close to tell if one is within that margin. Signs are counted likewise. A percentage is null where the mean size is within the margin. Agreement between methods doesn't show that they're right.", "quantities": [{"quantity": "the monoclinic (P2₁/c) phase's energy over that of the polar phase in the film's named orientation, in meV per formula unit", "methods_and_checks": ["DFT, from structures that the learned potential PET-MAD proposed. Each semilocal functional has its own relaxations, and any other method is a single point on those of r²SCAN+rVV10. A film is a bulk cell, strained from its own composition's stress-free polar phase. This phase takes its lowest orientation on that plane in r²SCAN+rVV10, while the polar one that it's set against isn't turned. The other methods mostly keep that orientation, which needn't be their lowest. The nearest checks against measurements follow, for r²SCAN+rVV10. The tetragonal phase's energy over the monoclinic's at 0 K, against the heats of that change in hot HfO2 and ZrO2: 28% too high on 2 values (mark 30%); the change is 98% off. This missed our marks. Whether the dopants with which one lab found a high remanent polarisation (Y, La, Sr, Ba, Nd, Sm and Er) favour polar over monoclinic HfO2, at 6.25%, more than those with a low one (Al, Ga, In, Mg, Co and Ni): 42 of 42 pairs go the right way. This met our marks. The order within either group wasn't tested. Which way HfO2's phases move with more Y, Sr, Ba, Mg or Ce, against experiment: 5 of 6 go the right way. This met our marks. The wrong one is Mg's."], "members": [{"member": "n = 0 (Hf16Zr16O64)", "r²SCAN+rVV10": -70.7, "r²SCAN": -87.9, "PBEsol": -87.8, "LDA": -76.8, "HSE06": -97.8}, {"member": "n = 1 (Hf15Zr15Sc2O63)", "r²SCAN+rVV10": -71.5, "r²SCAN": -87.2, "PBEsol": -86.6, "LDA": -76.3, "HSE06": -96.6}, {"member": "n = 2 (Hf14Zr14Sc4O62)", "r²SCAN": -81.1, "PBEsol": -79.9, "LDA": -66.3, "HSE06": -89.4}]}, {"quantity": "the best-oriented polar phase's energy over that of the polar phase in the film's named orientation, in meV per formula unit", "methods_and_checks": ["DFT, from structures that the learned potential PET-MAD proposed. Each semilocal functional has its own relaxations, and any other method is a single point on those of r²SCAN+rVV10. A film is a bulk cell, strained from its own composition's stress-free polar phase. This phase takes its lowest orientation on that plane in r²SCAN+rVV10, while the polar one that it's set against isn't turned. The other methods mostly keep that orientation, which needn't be their lowest. The nearest checks against measurements follow, for r²SCAN+rVV10. The tetragonal phase's energy over the monoclinic's at 0 K, against the heats of that change in hot HfO2 and ZrO2: 28% too high on 2 values (mark 30%); the change is 98% off. This missed our marks. Whether the dopants with which one lab found a high remanent polarisation (Y, La, Sr, Ba, Nd, Sm and Er) favour polar over monoclinic HfO2, at 6.25%, more than those with a low one (Al, Ga, In, Mg, Co and Ni): 42 of 42 pairs go the right way. This met our marks. The order within either group wasn't tested. Which way HfO2's phases move with more Y, Sr, Ba, Mg or Ce, against experiment: 5 of 6 go the right way. This met our marks. The wrong one is Mg's."], "members": [{"member": "n = 0 (Hf16Zr16O64)", "r²SCAN+rVV10": -12.2, "r²SCAN": -12.3, "PBEsol": -11.0, "LDA": -10.4, "HSE06": -11.6}, {"member": "n = 1 (Hf15Zr15Sc2O63)", "r²SCAN+rVV10": -14.6, "r²SCAN": -14.5, "PBEsol": -13.3, "LDA": -13.1, "HSE06": -13.4}, {"member": "n = 2 (Hf14Zr14Sc4O62)", "r²SCAN+rVV10": -14.7, "r²SCAN": -14.1, "PBEsol": -13.4, "LDA": -13.5, "HSE06": -12.9}], "agreement": {"margin": 2.0, "all methods": {"on_each_member's_sign": {"agree": 3, "disagree": 0}, "on_each_pair's_order": {"agree": 0, "disagree": 0, "too_close_to_tell": 3}}, "r²SCAN against r²SCAN+rVV10": {"on_each_member's_sign": {"agree": 3, "disagree": 0}, "on_each_pair's_order": {"agree": 1, "disagree": 0, "too_close_to_tell": 2}, "mean_difference": 0.2, "mean_absolute_difference_as_percent_of_the_mean_size": 1.9, "mean_absolute_difference_in_changes_between_members_as_percent_of_their_mean_size": null}, "PBEsol against r²SCAN+rVV10": {"on_each_member's_sign": {"agree": 3, "disagree": 0}, "on_each_pair's_order": {"agree": 2, "disagree": 0, "too_close_to_tell": 1}, "mean_difference": 1.27, "mean_absolute_difference_as_percent_of_the_mean_size": 9.2, "mean_absolute_difference_in_changes_between_members_as_percent_of_their_mean_size": null}, "LDA against r²SCAN+rVV10": {"on_each_member's_sign": {"agree": 3, "disagree": 0}, "on_each_pair's_order": {"agree": 2, "disagree": 0, "too_close_to_tell": 1}, "mean_difference": 1.5, "mean_absolute_difference_as_percent_of_the_mean_size": 10.8, "mean_absolute_difference_in_changes_between_members_as_percent_of_their_mean_size": null}, "HSE06 against r²SCAN+rVV10": {"on_each_member's_sign": {"agree": 3, "disagree": 0}, "on_each_pair's_order": {"agree": 0, "disagree": 0, "too_close_to_tell": 3}, "mean_difference": 1.2, "mean_absolute_difference_as_percent_of_the_mean_size": 8.7, "mean_absolute_difference_in_changes_between_members_as_percent_of_their_mean_size": null}}}, {"quantity": "the polar phase's gap, in eV", "methods_and_checks": ["DFT, from structures that the learned potential PET-MAD proposed. Each semilocal functional has its own relaxations, and any other method is a single point on those of r²SCAN+rVV10. A film is a bulk cell, strained from its own composition's stress-free polar phase. The gap counts a defect's level. The nearest checks against measurements follow. The HSE06 gap, against a film of Hf0.5Zr0.5O2: 6% too high on 1 value (mark 10%). This met our marks."], "members": [{"member": "n = 0 (Hf16Zr16O64)", "r²SCAN+rVV10": 4.56, "r²SCAN": 4.59, "PBEsol": 4.03, "LDA": 4.04, "HSE06": 5.7}, {"member": "n = 1 (Hf15Zr15Sc2O63)", "r²SCAN+rVV10": 3.85, "r²SCAN": 3.94, "PBEsol": 3.48, "LDA": 3.43, "HSE06": 5.0}, {"member": "n = 2 (Hf14Zr14Sc4O62)", "r²SCAN+rVV10": 4.02, "r²SCAN": 4.09, "PBEsol": 3.61, "LDA": 3.58, "HSE06": 5.17}], "agreement": {"margin": 0.03, "all methods": {"on_each_member's_sign": {"agree": 3, "disagree": 0}, "on_each_pair's_order": {"agree": 3, "disagree": 0}}, "r²SCAN against r²SCAN+rVV10": {"on_each_member's_sign": {"agree": 3, "disagree": 0}, "on_each_pair's_order": {"agree": 3, "disagree": 0}, "mean_difference": 0.0633, "mean_absolute_difference_as_percent_of_the_mean_size": 1.5, "mean_absolute_difference_in_changes_between_members_as_percent_of_their_mean_size": 8.5}, "PBEsol against r²SCAN+rVV10": {"on_each_member's_sign": {"agree": 3, "disagree": 0}, "on_each_pair's_order": {"agree": 3, "disagree": 0}, "mean_difference": -0.437, "mean_absolute_difference_as_percent_of_the_mean_size": 10.5, "mean_absolute_difference_in_changes_between_members_as_percent_of_their_mean_size": 22.5}, "LDA against r²SCAN+rVV10": {"on_each_member's_sign": {"agree": 3, "disagree": 0}, "on_each_pair's_order": {"agree": 3, "disagree": 0}, "mean_difference": -0.46, "mean_absolute_difference_as_percent_of_the_mean_size": 11.1, "mean_absolute_difference_in_changes_between_members_as_percent_of_their_mean_size": 14.1}, "HSE06 against r²SCAN+rVV10": {"on_each_member's_sign": {"agree": 3, "disagree": 0}, "on_each_pair's_order": {"agree": 3, "disagree": 0}, "mean_difference": 1.15, "mean_absolute_difference_as_percent_of_the_mean_size": 27.7, "mean_absolute_difference_in_changes_between_members_as_percent_of_their_mean_size": 1.4}}}, {"quantity": "the barrier to uniform reversal by the tetragonal structure, in meV per formula unit", "methods_and_checks": ["DFT, from structures that the learned potential PET-MAD proposed. Each semilocal functional has its own relaxations, and any other method is a single point on those of r²SCAN+rVV10. A film is a bulk cell, strained from its own composition's stress-free polar phase. A barrier is its top over the starting state, so it leaves out the larger climb from any lower structure on the way. Barriers have no measured values. The nearest checks against measurements follow, for r²SCAN+rVV10. The steepest slope of a uniform reversal's energy against its polarisation, on the route where it's least, against the coercive fields along c of (111) HfO2 films with Ce, Y or Zr: 7.7 times as large on 5 values (mark 50%). This missed our marks. Films switch by nuclei and moving walls."], "members": [{"member": "n = 0 (Hf16Zr16O64)", "note": "Its own record lists a doubt. In r²SCAN the band by the tetragonal structure falls into another phase, and has its top between two forms of that, so its top (46.3 meV per formula unit) isn't counted as this route's barrier. In LDA the band by the tetragonal structure falls into another phase, and has its top between two forms of that, so its top (61.6 meV per formula unit) isn't counted as this route's barrier.", "r²SCAN+rVV10": 61.0, "PBEsol": 60.6, "HSE06": 61.8}, {"member": "n = 1 (Hf15Zr15Sc2O63)", "note": "Its own record lists a doubt. In r²SCAN the band by the tetragonal structure doubles back, so its top (26.0 meV per formula unit) isn't counted as this route's barrier. In PBEsol the band by the tetragonal structure doubles back, so its top (30.5 meV per formula unit) isn't counted as this route's barrier.", "r²SCAN+rVV10": 38.5, "LDA": 44.3, "HSE06": 25.3}, {"member": "n = 2 (Hf14Zr14Sc4O62)", "r²SCAN+rVV10": 24.7, "r²SCAN": 22.5, "PBEsol": 23.1, "LDA": 23.7, "HSE06": 22.7}], "agreement": {"margin": 2.0, "all methods": {"on_each_member's_sign": {"agree": 3, "disagree": 0}, "on_each_pair's_order": {"agree": 3, "disagree": 0}}, "HSE06 against r²SCAN+rVV10": {"on_each_member's_sign": {"agree": 3, "disagree": 0}, "on_each_pair's_order": {"agree": 3, "disagree": 0}, "mean_difference": -4.8, "mean_absolute_difference_as_percent_of_the_mean_size": 12.9, "mean_absolute_difference_in_changes_between_members_as_percent_of_their_mean_size": 38.6}, "PBEsol against r²SCAN+rVV10": {"on_each_member's_sign": {"agree": 2, "disagree": 0}, "on_each_pair's_order": {"agree": 1, "disagree": 0}, "mean_difference": -1.0, "mean_absolute_difference_as_percent_of_the_mean_size": 2.3, "mean_absolute_difference_in_changes_between_members_as_percent_of_their_mean_size": 3.3}, "LDA against r²SCAN+rVV10": {"on_each_member's_sign": {"agree": 2, "disagree": 0}, "on_each_pair's_order": {"agree": 1, "disagree": 0}, "mean_difference": 2.4, "mean_absolute_difference_as_percent_of_the_mean_size": 10.8, "mean_absolute_difference_in_changes_between_members_as_percent_of_their_mean_size": 49.3}}}, {"quantity": "the barrier to uniform reversal across the cation planes, in meV per formula unit", "methods_and_checks": ["DFT, from structures that the learned potential PET-MAD proposed. Each semilocal functional has its own relaxations, and any other method is a single point on those of r²SCAN+rVV10. A film is a bulk cell, strained from its own composition's stress-free polar phase. A barrier is its top over the starting state, so it leaves out the larger climb from any lower structure on the way. Barriers have no measured values. The nearest checks against measurements follow, for r²SCAN+rVV10. The steepest slope of a uniform reversal's energy against its polarisation, on the route where it's least, against the coercive fields along c of (111) HfO2 films with Ce, Y or Zr: 7.7 times as large on 5 values (mark 50%). This missed our marks. Films switch by nuclei and moving walls."], "members": [{"member": "n = 0 (Hf16Zr16O64)", "r²SCAN+rVV10": 153.2, "r²SCAN": 173.6, "PBEsol": 155.6, "LDA": 142.1, "HSE06": 193.9}, {"member": "n = 1 (Hf15Zr15Sc2O63)", "r²SCAN+rVV10": 153.7, "r²SCAN": 170.1, "PBEsol": 153.6, "LDA": 143.5, "HSE06": 188.4}, {"member": "n = 2 (Hf14Zr14Sc4O62)", "note": "Its own record lists a doubt. In r²SCAN the band across the cation planes settled on another way than in r²SCAN+rVV10, so its top (169.6 meV per formula unit) isn't counted as this route's barrier. In PBEsol the band across the cation planes settled on another way than in r²SCAN+rVV10, so its top (153.2 meV per formula unit) isn't counted as this route's barrier.", "r²SCAN+rVV10": 179.6, "LDA": 172.4, "HSE06": 208.6}], "agreement": {"margin": 2.0, "all methods": {"on_each_member's_sign": {"agree": 3, "disagree": 0}, "on_each_pair's_order": {"agree": 2, "disagree": 0, "too_close_to_tell": 1}}, "LDA against r²SCAN+rVV10": {"on_each_member's_sign": {"agree": 3, "disagree": 0}, "on_each_pair's_order": {"agree": 2, "disagree": 0, "too_close_to_tell": 1}, "mean_difference": -9.5, "mean_absolute_difference_as_percent_of_the_mean_size": 5.9, "mean_absolute_difference_in_changes_between_members_as_percent_of_their_mean_size": 14.8}, "HSE06 against r²SCAN+rVV10": {"on_each_member's_sign": {"agree": 3, "disagree": 0}, "on_each_pair's_order": {"agree": 2, "disagree": 0, "too_close_to_tell": 1}, "mean_difference": 34.8, "mean_absolute_difference_as_percent_of_the_mean_size": 21.5, "mean_absolute_difference_in_changes_between_members_as_percent_of_their_mean_size": 44.3}, "r²SCAN against r²SCAN+rVV10": {"on_each_member's_sign": {"agree": 2, "disagree": 0}, "on_each_pair's_order": {"agree": 0, "disagree": 0, "too_close_to_tell": 1}, "mean_difference": 18.4, "mean_absolute_difference_as_percent_of_the_mean_size": 12.0, "mean_absolute_difference_in_changes_between_members_as_percent_of_their_mean_size": null}, "PBEsol against r²SCAN+rVV10": {"on_each_member's_sign": {"agree": 2, "disagree": 0}, "on_each_pair's_order": {"agree": 0, "disagree": 0, "too_close_to_tell": 1}, "mean_difference": 1.15, "mean_absolute_difference_as_percent_of_the_mean_size": 0.8, "mean_absolute_difference_in_changes_between_members_as_percent_of_their_mean_size": null}}}, {"quantity": "the barrier on the lowest free path found, in meV per formula unit", "methods_and_checks": ["DFT, from structures that the learned potential PET-MAD proposed. Each semilocal functional has its own relaxations, and any other method is a single point on those of r²SCAN+rVV10. A film is a bulk cell, strained from its own composition's stress-free polar phase. A barrier is its top over the starting state, so it leaves out the larger climb from any lower structure on the way. On a free path the rows of atoms needn't reverse in step, so its barrier depends on the cell's size. The main method is r²SCAN+rVV10. The other methods have only the saddle that is highest in the main one. Barriers have no measured values. The nearest checks against measurements follow, for r²SCAN+rVV10. The steepest slope of a uniform reversal's energy against its polarisation, on the route where it's least, against the coercive fields along c of (111) HfO2 films with Ce, Y or Zr: 7.7 times as large on 5 values (mark 50%). This missed our marks. Films switch by nuclei and moving walls."], "members": [{"member": "n = 0 (Hf16Zr16O64)", "note": "Its rows are in step at its top. Its own record lists a doubt. In PET-MAD the free path passes through a structure 68 meV per formula unit below both polar states. The barrier that is given counts from the start, and the climb out of that structure is larger. On the free path HSE06 has only a point at the r²SCAN+rVV10 top, and is much lower there. Its own top may lie elsewhere on that path and be higher.", "r²SCAN+rVV10": 19.9, "r²SCAN": 12.5, "PBEsol": 17.5, "LDA": 27.0, "HSE06": 10.0}, {"member": "n = 1 (Hf15Zr15Sc2O63)", "note": "Its own record lists a doubt. In PET-MAD the free path passes through a structure 75 meV per formula unit below both polar states. The barrier that is given counts from the start, and the climb out of that structure is larger. On the free path HSE06 has only a point at the r²SCAN+rVV10 top, and is much lower there. Its own top may lie elsewhere on that path and be higher.", "r²SCAN+rVV10": 14.8, "r²SCAN": 9.0, "PBEsol": 12.8, "LDA": 19.4, "HSE06": 7.0}, {"member": "n = 2 (Hf14Zr14Sc4O62)", "r²SCAN+rVV10": 20.6, "r²SCAN": 18.9, "PBEsol": 18.6, "LDA": 18.4, "HSE06": 18.4}], "agreement": {"margin": 2.0, "all methods": {"on_each_member's_sign": {"agree": 3, "disagree": 0}, "on_each_pair's_order": {"agree": 1, "disagree": 1, "too_close_to_tell": 1}}, "r²SCAN against r²SCAN+rVV10": {"on_each_member's_sign": {"agree": 3, "disagree": 0}, "on_each_pair's_order": {"agree": 2, "disagree": 0, "too_close_to_tell": 1}, "mean_difference": -4.97, "mean_absolute_difference_as_percent_of_the_mean_size": 26.9, "mean_absolute_difference_in_changes_between_members_as_percent_of_their_mean_size": 98.3}, "PBEsol against r²SCAN+rVV10": {"on_each_member's_sign": {"agree": 3, "disagree": 0}, "on_each_pair's_order": {"agree": 2, "disagree": 0, "too_close_to_tell": 1}, "mean_difference": -2.13, "mean_absolute_difference_as_percent_of_the_mean_size": 11.6, "mean_absolute_difference_in_changes_between_members_as_percent_of_their_mean_size": 6.9}, "LDA against r²SCAN+rVV10": {"on_each_member's_sign": {"agree": 3, "disagree": 0}, "on_each_pair's_order": {"agree": 1, "disagree": 0, "too_close_to_tell": 2}, "mean_difference": 3.17, "mean_absolute_difference_as_percent_of_the_mean_size": 25.1, "mean_absolute_difference_in_changes_between_members_as_percent_of_their_mean_size": 160.3}, "HSE06 against r²SCAN+rVV10": {"on_each_member's_sign": {"agree": 3, "disagree": 0}, "on_each_pair's_order": {"agree": 2, "disagree": 0, "too_close_to_tell": 1}, "mean_difference": -6.63, "mean_absolute_difference_as_percent_of_the_mean_size": 36.0, "mean_absolute_difference_in_changes_between_members_as_percent_of_their_mean_size": 132.8}}}, {"quantity": "the polarisation that reverses by the tetragonal structure, in μC/cm²", "methods_and_checks": ["DFT, from structures that the learned potential PET-MAD proposed. Each semilocal functional has its own relaxations, and any other method is a single point on those of r²SCAN+rVV10. A film is a bulk cell, strained from its own composition's stress-free polar phase. The nearest checks against measurements follow, for r²SCAN+rVV10. The polarisation by the tetragonal route, against spontaneous ones inferred from Y-doped HfO2 films: 12% off on 3 values (mark 20%). This met our marks. That polarisation, against √3 times the remanent one of (111) HfO2 films with Ce, Y or Zr: 2.1 times as large on 5 values (mark 20%); the changes are 46% off; 2 of 2 go the right way. This missed our marks. A remanent value counts only the part of a film that is polar and switches."], "members": [{"member": "n = 0 (Hf16Zr16O64)", "r²SCAN+rVV10": 46.0, "r²SCAN": 43.3, "PBEsol": 46.9, "LDA": 50.5}, {"member": "n = 1 (Hf15Zr15Sc2O63)", "r²SCAN+rVV10": 43.2, "r²SCAN": 40.6, "PBEsol": 43.9, "LDA": 47.1}, {"member": "n = 2 (Hf14Zr14Sc4O62)", "r²SCAN+rVV10": 36.4, "r²SCAN": 33.5, "PBEsol": 37.0, "LDA": 40.3}], "agreement": {"margin": 0.3, "all methods": {"on_each_member's_sign": {"agree": 3, "disagree": 0}, "on_each_pair's_order": {"agree": 3, "disagree": 0}}, "r²SCAN against r²SCAN+rVV10": {"on_each_member's_sign": {"agree": 3, "disagree": 0}, "on_each_pair's_order": {"agree": 3, "disagree": 0}, "mean_difference": -2.73, "mean_absolute_difference_as_percent_of_the_mean_size": 6.5, "mean_absolute_difference_in_changes_between_members_as_percent_of_their_mean_size": 3.1}, "PBEsol against r²SCAN+rVV10": {"on_each_member's_sign": {"agree": 3, "disagree": 0}, "on_each_pair's_order": {"agree": 3, "disagree": 0}, "mean_difference": 0.733, "mean_absolute_difference_as_percent_of_the_mean_size": 1.8, "mean_absolute_difference_in_changes_between_members_as_percent_of_their_mean_size": 3.1}, "LDA against r²SCAN+rVV10": {"on_each_member's_sign": {"agree": 3, "disagree": 0}, "on_each_pair's_order": {"agree": 3, "disagree": 0}, "mean_difference": 4.1, "mean_absolute_difference_as_percent_of_the_mean_size": 9.8, "mean_absolute_difference_in_changes_between_members_as_percent_of_their_mean_size": 6.3}}}, {"quantity": "the polarisation that reverses across the cation planes, in μC/cm²", "methods_and_checks": ["DFT, from structures that the learned potential PET-MAD proposed. Each semilocal functional has its own relaxations, and any other method is a single point on those of r²SCAN+rVV10. A film is a bulk cell, strained from its own composition's stress-free polar phase. The nearest checks against measurements follow, for r²SCAN+rVV10. The polarisation by the tetragonal route, against spontaneous ones inferred from Y-doped HfO2 films: 12% off on 3 values (mark 20%). This met our marks. That polarisation, against √3 times the remanent one of (111) HfO2 films with Ce, Y or Zr: 2.1 times as large on 5 values (mark 20%); the changes are 46% off; 2 of 2 go the right way. This missed our marks. A remanent value counts only the part of a film that is polar and switches."], "members": [{"member": "n = 0 (Hf16Zr16O64)", "r²SCAN+rVV10": 70.4, "r²SCAN": 72.5, "PBEsol": 69.8, "LDA": 68.1}, {"member": "n = 1 (Hf15Zr15Sc2O63)", "r²SCAN+rVV10": 69.2, "r²SCAN": 71.2, "PBEsol": 68.9, "LDA": 67.4}, {"member": "n = 2 (Hf14Zr14Sc4O62)", "r²SCAN+rVV10": 75.0, "r²SCAN": 77.1, "PBEsol": 75.3, "LDA": 72.6}], "agreement": {"margin": 0.3, "all methods": {"on_each_member's_sign": {"agree": 3, "disagree": 0}, "on_each_pair's_order": {"agree": 3, "disagree": 0}}, "r²SCAN against r²SCAN+rVV10": {"on_each_member's_sign": {"agree": 3, "disagree": 0}, "on_each_pair's_order": {"agree": 3, "disagree": 0}, "mean_difference": 2.07, "mean_absolute_difference_as_percent_of_the_mean_size": 2.9, "mean_absolute_difference_in_changes_between_members_as_percent_of_their_mean_size": 1.7}, "PBEsol against r²SCAN+rVV10": {"on_each_member's_sign": {"agree": 3, "disagree": 0}, "on_each_pair's_order": {"agree": 3, "disagree": 0}, "mean_difference": -0.2, "mean_absolute_difference_as_percent_of_the_mean_size": 0.6, "mean_absolute_difference_in_changes_between_members_as_percent_of_their_mean_size": 15.5}, "LDA against r²SCAN+rVV10": {"on_each_member's_sign": {"agree": 3, "disagree": 0}, "on_each_pair's_order": {"agree": 3, "disagree": 0}, "mean_difference": -2.17, "mean_absolute_difference_as_percent_of_the_mean_size": 3.0, "mean_absolute_difference_in_changes_between_members_as_percent_of_their_mean_size": 10.3}}}]}